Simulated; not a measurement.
{"what": "The passage of one Zn atom through monolayer 1H-MoS₂ with Re in place of one Mo.", "series": ["Metals through monolayer 1H-MoS₂ with Re in place of one Mo (the metal changes)", "Zn through openings in monolayer 1H-MoS₂ (the opening changes)"], "method": "Plane-wave PAW DFT in our DFT code, with a smooth cutoff about 450 eV, Gaussian smearing of 0.01 eV, a dipole correction and a search for lower electronic states at each minimum and top. Structures, and every value that names no other method, are from r²SCAN+rVV10 on Γ alone, at its own lattice constant. The values of HSE06+rVV10, rev-vdW-DF2, RPBE are single points at those structures, and not their own minima or saddles. HSE06's rVV10 has our DFT code's own fitted damping. RPBE has no dispersion. Each value under energies includes the change that r²SCAN+rVV10 gave on a Γ-centred 3×3 k-mesh. The periodic cell is neutral, with one guest, and the sheet free-standing, with no substrate, metal film or field. Energies are static, with no zero-point or thermal terms, and with collinear spin and no spin–orbit coupling.", "search": "The learned potential PET-MAD-S 1.6 proposed the structures: it dropped the atom on up to ten spots of each face (or of one, where they're alike) and put it at 16 random places in the sheet, all within 2.4 Å of the defect's middle, and relaxed 13 ways through, of which 1 had its minima relaxed in DFT. The minima and tops given here were then relaxed in r²SCAN+rVV10, with every atom free and the cell fixed, the tops by a climbing elastic band. The atom was also dropped into the widest channel in r²SCAN+rVV10 itself. The path is the lowest over all those hops, which may be joined through copies by symmetry. Hops that looked far lower than the highest weren't climbed. No path was tried on which the atom stays behind in place of one of the sheet's, so a lower route may exist.", "lab_check": "The barriers are unchecked, as we found no measured one for a metal's passage through a known opening. Against related measurements, mostly on supported sheets or bulk crystals, r²SCAN+rVV10 missed two of our marks. Taking a top under the free atom's energy plus 0.3 eV as passable, it gave 4 of 5 reported outcomes (3 of them inferred with DFT's help), but not the only one that was blocked, Au at bilayer silica. For K on graphene it gave a binding 46% (0.46 eV) stronger, and a height just over 7% lower, than those on graphite, against marks of 25% and 7%. It met our marks on 6 bond lengths in graphene's holes (1.2% off on average; 4 are EXAFS fits of N-doped carbon powders) and on adatoms' sites and magnetism (5 of 6 right, but not Co's site).", "known_errors": "The search can miss a lower path or minimum. A second one, with other random starts and twice the effort, moved 5 of 58 random cases' barriers by over 0.1 eV: one down by 0.4 eV (53%), and four up by 8 to 14%. Another learned potential led DFT to a barrier over 0.1 eV lower in 2 of 27 (by 4 to 5%), and to such a deeper minimum in 1 of 28 (by 7% of its binding). Cells about twice as large moved 10 barriers by 0.05 eV on average (1.5% of their mean, but 45% of the smallest), and their binding energies by up to 7%, though the cases that depend most on the k-mesh weren't among them. In 4 cases VASP, on the same structures, differed by up to 0.02 eV in the barrier (at most 8%) and up to 0.13 eV in the binding energy (29% of that one).", "definitions": "A minimum counts if the guest has pulled none of the sheet's atoms from its place and lies within 3.2 Å of the defect's axis, or else only where no other was found. A landing is the lowest such one that an atom dropped from that side relaxed into, which can lie within the sheet, or at which the proposed paths stopped at over 2.1 Å from the middle on that side, if the way from there has the same top. A barrier is the path's top over that landing, so it leaves out the energy to get away again afterwards. The binding energy is the free atom's and the empty sheet's, less that of the deepest minimum that counts, which needn't lie on the path. A height is over the sheet's middle plane, as that lies about the atom. The solid metal is hcp Zn.", "empty_sheet": {"cell": "Mo26S54Re1", "unstrained_lattice_constant_A": 3.172, "faces_are_alike": true, "widest_straight_channel_radius_to_the_nuclei_A": 1.83, "cell_moment_muB": {"r²SCAN+rVV10": 1.0, "HSE06+rVV10": 1.0, "rev-vdW-DF2": 1.0, "RPBE": 1.0}, "about_the_moments": "On the finer k-mesh r²SCAN+rVV10 gives the cell 0.78 μB, so these moments, and the splitting of any levels, come partly from the coarser one.", "highest_filled_and_lowest_empty_level_from_the_upper_vacuum_eV": {"r²SCAN+rVV10": [-4.59, -4.41], "HSE06+rVV10": [-4.72, -4.29]}, "about": "This is the lowest form that was found from starts near the plain cut. One whose atoms have hopped to other sites could be lower.", "largest_move_as_the_opening_relaxed_A": 0.03}, "free_atom_moment_muB": {"r²SCAN+rVV10": 0.0, "HSE06+rVV10": 0.0, "rev-vdW-DF2": 0.0, "RPBE": 0.0}, "energies": {"barrier_from_above_eV": {"r²SCAN+rVV10": 4.06, "HSE06+rVV10": 3.95, "rev-vdW-DF2": 4.56, "RPBE": 4.9}, "binding_energy_eV": {"r²SCAN+rVV10": 0.18, "HSE06+rVV10": 0.2, "rev-vdW-DF2": 0.15, "RPBE": -0.15}, "top_over_the_free_atom_eV": {"r²SCAN+rVV10": 3.88, "HSE06+rVV10": 3.75, "rev-vdW-DF2": 4.42, "RPBE": 5.05}, "deepest_minimum_over_the_solid_metal_eV": {"r²SCAN+rVV10": 1.51}, "top_over_the_solid_metal_eV": {"r²SCAN+rVV10": 5.56}, "deepest_minimum_over_an_adatom_on_the_perfect_sheet_eV": {"r²SCAN+rVV10": 0.01, "HSE06+rVV10": 0.01, "rev-vdW-DF2": 0.01, "RPBE": 0.0}, "top_over_an_adatom_on_the_perfect_sheet_eV": {"r²SCAN+rVV10": 4.07, "HSE06+rVV10": 3.96, "rev-vdW-DF2": 4.57, "RPBE": 4.9}}, "agreement": {"barrier_from_above": "The 4 functionals span 0.95 eV (23% of r²SCAN+rVV10's value), and agree on the sign.", "binding_energy": "The 4 functionals span 0.35 eV (194% of r²SCAN+rVV10's value), and differ in sign.", "top_over_the_free_atom": "The 4 functionals span 1.30 eV (34% of r²SCAN+rVV10's value), and agree on the sign."}, "rates": {"about": "log₁₀ of the passages a second of an atom at the upper landing, by Arrhenius's law with an assumed, and not calculated, attempt frequency of 10¹³ per second. It leaves out getting away on the far side, and the atom's leaving by easier ways.", "at_100_C": {"r²SCAN+rVV10": -41.8, "HSE06+rVV10": -40.3, "rev-vdW-DF2": -48.6, "RPBE": -53.2, "spread_in_decades": 12.8}, "at_400_C": {"r²SCAN+rVV10": -17.4, "HSE06+rVV10": -16.6, "rev-vdW-DF2": -21.1, "RPBE": -23.7, "spread_in_decades": 7.1}}, "landing_from_above": {"height_A": 4.27, "nearest_neighbours_A": {"S": [3.28, 3.28, 3.29]}, "guest_hirshfeld_moment_muB": 0.0, "guest_bader_charge_e": 0.09, "largest_move_of_a_sheet_atom_A": 0.01, "cell_moment_muB": {"r²SCAN+rVV10": 1.0, "HSE06+rVV10": 1.0, "rev-vdW-DF2": 1.0, "RPBE": 1.0}, "about_the_moments": "On the finer k-mesh r²SCAN+rVV10 gives the cell 0.78 μB, so these moments, and the splitting of any levels, come partly from the coarser one.", "highest_filled_and_lowest_empty_level_from_the_upper_vacuum_eV": {"r²SCAN+rVV10": [-4.59, -4.41], "HSE06+rVV10": [-4.69, -4.27]}}, "top_of_the_path": {"height_A": 0.96, "nearest_neighbours_A": {"S": [2.11, 2.26, 2.46], "Re": [2.44], "Mo": [2.62]}, "guest_hirshfeld_moment_muB": 0.04, "guest_bader_charge_e": 0.71, "sheet_bonds_opened": ["Mo–Re from 3.18 to 4.59 Å", "Mo–Re from 3.18 to 4.53 Å", "Re–S from 2.38 to 4.36 Å", "Re–S from 2.38 to 3.19 Å"], "sheet_bonds_made": ["Re–S from 3.99 to 2.53 Å", "Re–S from 3.99 to 2.69 Å"], "largest_move_of_a_sheet_atom_A": 1.36, "cell_moment_muB": {"r²SCAN+rVV10": 1.0, "HSE06+rVV10": 1.0, "rev-vdW-DF2": 1.0, "RPBE": 1.0}, "highest_filled_and_lowest_empty_level_from_the_upper_vacuum_eV": {"r²SCAN+rVV10": [-5.31, -4.94], "HSE06+rVV10": [-5.65, -4.83]}, "energy_of_bending_the_sheet_alone_eV": 6.26}, "path": {"about": "From above to below, in r²SCAN+rVV10, without the finer mesh. Energies count from the landing from above, and the images' include the smearing's entropy.", "steps": [{"minimum_eV": 0.0, "height_A": 4.27, "nearest_neighbours_A": {"S": [3.28, 3.28, 3.29]}}, {"hop": "climbed", "top_eV": 4.18, "images_height_A": [4.27, 3.71, 1.62, 0.96, 0.06, -0.94, -1.88, -3.05, -4.27], "images_eV": [0.0, 0.07, 1.96, 4.18, 3.81, 4.17, 1.62, 0.97, 0.0], "images_cell_moment_muB": [1.0, 1.0, 1.0, 1.0, 1.0, 1.0, 1.0, 1.0, 1.0], "its_dips_relaxed": [{"minimum_eV": 3.8, "height_A": 0.01, "nearest_neighbours_A": {"S": [2.22, 2.23], "Re": [2.36], "Mo": [2.54, 2.92, 2.94]}}]}, {"minimum_eV": 0.0, "height_A": -4.27, "nearest_neighbours_A": {"S": [3.28, 3.28, 3.29]}}], "crosses_this_far_from_the_axis_A": 0.9}, "structures": {"about": "Cartesian positions in Å, from r²SCAN+rVV10, of the guest and of 24 of the sheet's atoms about its way.", "cell": [[14.276, 8.242, 0.0], [-14.276, 8.242, 0.0], [0.0, 0.0, 17.0]], "empty": ["Mo 3.18 0.01 0.00", "S -3.18 1.84 1.56", "S -3.18 1.84 -1.56", "Re 0.00 0.00 0.00", "S 1.57 -0.91 1.54", "S 1.57 -0.91 -1.54", "Mo -1.60 2.75 0.00", "S 0.00 1.81 1.54", "S 0.00 1.81 -1.54", "Mo 1.60 2.75 0.00", "S 3.18 1.84 1.56", "S 3.18 1.84 -1.56", "Mo -1.58 -2.76 0.00", "S 0.00 -3.67 1.56", "S 0.00 -3.67 -1.56", "Mo 1.58 -2.76 0.00", "S 3.17 -3.66 1.56", "S 3.17 -3.66 -1.56", "S -3.17 -3.66 1.56", "S -3.17 -3.66 -1.56", "S -4.76 -0.91 1.56", "Mo -3.18 0.01 0.00", "S -1.57 -0.91 1.54", "S -1.57 -0.91 -1.54"], "landing_from_above": ["Zn 0.00 0.00 4.27", "Mo 3.18 0.01 0.00", "S -3.18 1.84 1.56", "S -3.18 1.84 -1.56", "Re 0.00 0.00 0.01", "S 1.58 -0.91 1.54", "S 1.57 -0.90 -1.53", "Mo -1.60 2.75 0.00", "S 0.00 1.82 1.54", "S 0.00 1.81 -1.53", "Mo 1.60 2.75 0.00", "S 3.18 1.84 1.56", "S 3.18 1.84 -1.56", "Mo -1.58 -2.76 0.00", "S 0.00 -3.68 1.56", "S 0.00 -3.67 -1.56", "Mo 1.58 -2.76 0.00", "S 3.17 -3.66 1.56", "S 3.17 -3.66 -1.56", "S -3.17 -3.66 1.56", "S -3.17 -3.66 -1.56", "S -4.76 -0.91 1.56", "Mo -3.18 0.01 0.00", "S -1.58 -0.91 1.54", "S -1.57 -0.91 -1.53"], "top_of_the_path": ["Zn -0.29 -0.85 1.16", "Mo 3.48 -0.23 -0.10", "S -3.20 1.90 1.63", "S -3.18 1.74 -1.46", "Re 1.17 0.69 -0.03", "S 1.92 -1.02 1.63", "S 1.69 -1.05 -1.54", "Mo -1.66 2.84 0.01", "S -0.01 2.02 1.52", "S -0.03 1.98 -1.59", "Mo 1.51 3.15 -0.10", "S 2.98 1.75 1.37", "S 3.07 1.78 -1.60", "Mo -1.71 -2.86 0.24", "S 0.02 -3.75 1.68", "S -0.08 -3.63 -1.41", "Mo 1.65 -2.87 0.08", "S 3.28 -3.74 1.57", "S 3.17 -3.72 -1.56", "S -3.35 -3.81 1.67", "S -3.19 -3.64 -1.46", "S -4.95 -0.97 1.65", "Mo -3.30 -0.02 0.22", "S -2.13 -1.14 2.14", "S -1.46 -0.84 -1.00"]}, "run_times": ["relaxation with r²SCAN+rVV10 in our DFT code (3 atoms): 6 s on 8 vCPUs (AMD EPYC).", "starting structures, relaxed by the learned potential PET-MAD-S 1.6 (81 atoms): 41 s on 4 vCPUs (AMD EPYC).", "r²SCAN+rVV10 relaxations in our DFT code, with searches for lower electronic states, 12 runs (81 to 82 atoms): 72 to 364 s each on 16 vCPUs (AMD EPYC, Intel Xeon).", "a search for resting places and paths, by the learned potential PET-MAD-S 1.6 (82 atoms): 1,493 s on 8 vCPUs (Intel Xeon).", "r²SCAN+rVV10 climbing elastic band in our DFT code, with a search for lower electronic states at its top (82 atoms): 1,601 s on 16 vCPUs (Intel Xeon).", "single points in our DFT code, with searches for lower electronic states, by r²SCAN+rVV10, rev-vdW-DF2, RPBE, 4 runs (1 to 82 atoms): 27 to 1,655 s each on 16 vCPUs (AMD EPYC, Intel Xeon).", "HSE06+rVV10 single point in our DFT code, started from r²SCAN+rVV10's, with searches for lower electronic states, 2 runs (82 atoms): 35 to 68 s each on one H100.", "single points in our DFT code, with searches for lower electronic states, by r²SCAN+rVV10 (81 atoms): 155 s on 16 vCPUs (AMD EPYC).", "HSE06+rVV10 single point in our DFT code, started from r²SCAN+rVV10's, with searches for lower electronic states, 2 runs (1 to 81 atoms): 12 to 29 s each on one H200.", "r²SCAN+rVV10 relaxation of the solid metal in our DFT code (2 atoms): 20 s on 8 vCPUs (AMD EPYC)."]}